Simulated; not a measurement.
{"formula": "BaY2Te4", "space_group": "Pnma", "property": "point defect", "of": {"defect": "Y vacancy", "site": ["Y", "4c", 0.059, 0.25, 0.3906]}, "method": {"name": "HSE06 supercell at one k-point, with the atoms held where r²SCAN+rVV10 left them after a search in PBEsol, and corrected for its size", "program": "VASP 6.6.1, with our DFT code for the band gap and the permittivities, and pydefect 0.10.1 for the correction", "known_error": "This sort of defect wasn't checked systematically, but donors' levels deeper than 0.1 eV were 0.3 eV from measured ones on average, and anion vacancies' 0.5 eV; it binds localised holes less deeply than our study in r²SCAN, by up to 2 eV in the widest gaps."}, "notes": ["Charges from +1 to −3 were calculated, in a supercell of 84 atoms whose images lie 13.4 Å apart. There, at one mean-value k-point, away from Γ, VASP relaxed 40 defect structures with PBEsol, and then, with r²SCAN+rVV10, the best at each charge that the defect held. A relaxation stops, often at its first step in the second functional, once it is predicted to gain under 4 meV more in the first or 8 meV in the second, and that gain is counted. One that runs out of steps may have up to 50 meV left. The size correction (after Kumagai and Oba) uses a static permittivity of 14.2 to 15.8 by axis. Of two sites it is on the one that is lowest at a charge of −3, by 0.35 eV in PBEsol. Its other charges were started only there, and on another site its levels may differ.", "At a charge of −1 or above, the vacancy's holes can bond the anions around it in many ways. So further starting structures brought those anions together, or moved one towards the empty site. The most promising new structures, if any, were also relaxed in r²SCAN+rVV10, and count where it finds them clearly lower. A still lower one isn't ruled out.", "The remaining notes are on the crystal's structure and ground state.", "Without spin–orbit coupling, a narrow gap in r²SCAN+rVV10 of a compound of Sb, Te, Hg or Tl can be too wide as well as too narrow.", "With spin–orbit coupling a gap in r²SCAN+rVV10 is usually too narrow, so it needn't be nearer the real one than the gap without."], "caution": "Some of these results are doubtful; see the notes after them.", "values": {"host_band_gap_eV": 1.41, "stable_charges": null, "transition_levels": [{"charges": "+1/-1", "above_valence_band_eV": null, "below_conduction_band_eV": null}, {"charges": "-1/-3", "above_valence_band_eV": 0.62, "below_conduction_band_eV": 0.79}]}, "structure": {"cell": {"a": 13.708, "b": 4.458, "c": 16.193}, "sites": [["Ba", "4c", 0.2385, 0.25, 0.1695], ["Y", "4c", 0.059, 0.25, 0.3906], ["Y", "4c", 0.0815, 0.25, 0.9036], ["Te", "4c", 0.0914, 0.25, 0.5765], ["Te", "4c", 0.2956, 0.25, 0.8387], ["Te", "4c", 0.3723, 0.25, 0.5292], ["Te", "4c", 0.4726, 0.25, 0.284]], "relaxed_in": "r²SCAN+rVV10", "starting_structure": "a measured one from the Crystallography Open Database"}, "ground_state": {"method": "r²SCAN+rVV10", "program": "our DFT code", "energy_above_hull_meV_per_atom": 0, "magnetic_order": "none"}, "notes_on_the_results": {"notes": ["VASP then ran HSE06 on six of the defect's structures and on the perfect cell, with the atoms held. Those are the states that were stable in r²SCAN or might become so, and the hybrid hasn't tested any other charge. The valence-band top is the perfect cell's highest level, moved by r²SCAN's step from its k-point to the true top, and the gap of 1.4 eV is HSE06's by our DFT code. These values leave out spin–orbit coupling, which narrows the ground state's gap by 0.20 eV.", "As the Fermi level rises through the gap, the defect's charge seems to go from +1 to −1, then −3. (+1/−1) isn't settled: at a charge of 0, its hole might trap itself in so polar a crystal, and no distortion that would trap it was calculated. Whatever that state's energy, the charges +1 and −1 cross 0.41 eV above the valence-band top and 1.00 eV below the conduction-band bottom, so the acceptor level is at least that deep. The charge of +1 may not be stable at all, since the state at a charge of 0 may lie lower. (−1/−3) lies 0.62 eV above the valence-band top and 0.79 eV below the conduction-band bottom. It takes more than one electron at once (negative U), and there the charge −2 lies 0.11 eV higher.", "Counting from the valence-band top, the study from r²SCAN+rVV10's energies, in the same gap, has (+1/−1) unsettled at 0.37 eV; (−1/−2) unsettled at 0.42 eV; (−2/−3) at 0.66 eV. That study's energy at a charge of −2 isn't plain r²SCAN's, whose self-interaction tends to spread a carrier. The trapped hole's energy is taken from its orbital, as calculated in the same structure without that carrier.", "At a charge of −3, its 6 nearest Te (at first 3.04 to 3.11 Å away) move about 0.05 Å outwards. At a charge of −1, its 6 nearest Te (at first 3.04 to 3.11 Å away) move by up to 0.2 Å outwards and 0.6 Å inwards, and two Te have formed a bond of 2.81 Å. At a charge of +1, one Te atom nearby moves 2.5 Å, into the empty site, and then has 4 Te at 2.96 to 3.11 Å.", "With self-interaction taken out, the study in r²SCAN traps a hole 0.66 eV from the valence-band top, at a charge of −2. Methods can differ by half an eV or more on such a carrier, even on one structure.", "These further numbers aren't settled. By HSE06's own states, at +1, 0, −1, −2 and −3, (0/−1) lies 0.01 eV inside the valence band.", "No charge more positive than +1 was calculated, though one was stable low in the gap for most such vacancies that we took further, so a level may be missing. At a charge of +1 it has in effect become Te on Y's site beside a vacancy of Te. No barrier to that change was calculated, so a plain vacancy may persist, with other levels. Only the nearest neighbours are listed, so longer bonds may be left out.", "The remaining notes are on the crystal's structure and ground state.", "The ground state's band edges weren't searched for again with spin–orbit coupling, so its gap with that may be too wide."]}, "run_times": {"this_property": ["Our DFT code, r²SCAN single point (28 atoms, 12 k-points): 37 s on 4 vCPUs (AMD EPYC).", "Our DFT code, r²SCAN single point (28 atoms, 60 k-points): 29 s on 16 vCPUs (AMD EPYC).", "Our DFT code, r²SCAN single point with band energies, 2 runs (28 atoms, 12 k-points): 16 s (bands at 7 k-points) and 62 s (bands at 76 k-points) on 16 vCPUs (AMD EPYC).", "Our DFT code, HSE06 single point with band energies (28 atoms, 6 k-points, bands at 2 k-points): 6.2 min on 32 vCPUs (Intel Xeon).", "Our DFT code, r²SCAN single point with band energies (28 atoms, 24 k-points, bands at 4 k-points): 62 s on 4 vCPUs (Intel Xeon Platinum 8259CL).", "Our DFT code, r²SCAN DFPT Γ-point phonons, permittivity and Born charges with their ground state (28 atoms, 24 k-points, further k-points of its own for the field's response): 13 s on one H100 GPU.", "pydefect, finite-size charge corrections, 55 runs: 2 to 7 s each on 4 vCPUs, summing to 2.1 min.", "Its runs, timed or not, include those on the perfect crystal, and the semilocal search for the defect's structures."]}}